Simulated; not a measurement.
{"formula": "CaNi4As2", "space_group": "R-3m", "property": "optical response and colour of a metal", "method": {"name": "r²SCAN", "program": "dft", "known_error": "In our tests on 21 metals, its reflectance near 633 nm missed the measured one by 4 percentage points in the median, but by 19 to 28 in copper, TiN and AuAl₂, and in an earlier test by 38 in VN."}, "notes": ["The spectrum is that of independent particles, without local fields or spin–orbit coupling. The free electrons' damping isn't calculated, but taken as 0.1 eV. The transitions between bands are smeared by 0.1 eV, and their lifetimes, which would smooth peaks and dips, are left out.", "A reflectance is a flat surface's at normal incidence, and the colour is that of its mirror reflection in daylight. They and ε are means over polarisations. The film is free-standing and has that mean ε, and the sunlight is AM1.5G. The sphere is far smaller than the wavelength, and a value for a range is a mean over photon energy.", "The lowest plasmon is taken as the first energy at which ε₁ rises through zero with an ε₂ under 2, or under 5 if that zero is sharp. The strongest peak of energy loss can lie far higher. Over 8 eV ε₁ often grazes zero, so the plasmon can be many eV wide, and another zero could have counted. Its energy hasn't been tested against measurement."], "structure": {"cell": {"a": 3.962, "c": 22.615}, "sites": [["Ca", "3a", 0, 0, 0], ["Ni", "6c", 0, 0, 0.1447], ["Ni", "6c", 0, 0, 0.4435], ["As", "6c", 0, 0, 0.2483]], "relaxed_in": "r²SCAN", "starting_structure": "a calculated one from the Alexandria database"}, "values": {"unscreened_plasma_energy_of_free_electrons_eV": 3.89, "least_unscreened_plasma_energy_over_polarisations_eV": 1.31, "polarisation_of_plasmon_and_onset": "across c", "lowest_plasmon_eV": 16.11, "interband_onset_eV": null, "reflectance_percent": {"450 nm": 46, "550 nm": 48, "633 nm": 57, "650 nm": 57}, "permittivity_at_633_nm": {"ε1": -4.5, "ε2": 14}, "interband_ε2": {"0.5 eV": 45, "0.75 eV": 38, "1 eV": 36, "1.25 eV": 21, "1.5 eV": 18, "2 eV": 13, "3 eV": 6.9, "5 eV": 7.2}, "plasmonic_quality_−ε1/ε2_at_633_nm": 0.32, "colour_CIELAB": {"L*": 76, "a*": 5, "b*": 5, "C*": 7}, "sunlight_absorbed_by_an_opaque_piece_percent": 43, "daylight_through_a_10_nm_film_percent": 36, "width_of_hyperbolic_range_eV": 0.06, "absorption_of_a_small_sphere_in_water_um2_per_um3": {"400 to 700 nm": 25, "700 to 1350 nm": 5.8}, "mean_interband_ε2_from_800_to_2500_nm": 30}, "ground_state": {"method": "r²SCAN", "program": "dft", "energy_above_hull_meV_per_atom": 38, "magnetic_order": "none"}, "notes_on_the_results": {"notes": ["The free electrons' plasma energy is 3.89 eV (4.7 across c and 1.3 along c). The plasmon is given for light polarised across c, where the crystal conducts best. That polarisation's ε₁ first rises through zero at 3.63 eV, but with an ε₂ of 5.8 that is too damped to count as a plasmon. The lowest zero that is sharp, or has little loss, is the plasmon at 16.11 eV.", "Up to 8 eV, the mean ε₂ of the transitions between bands has a local peak of 8.2 at 5.3 eV. For light polarised across c, the ε₂ of the transitions between bands is already over 1 at 0.3 eV, the lowest energy that is looked at, so no onset is given. A clear window, in which it stays under 1 just above the plasmon, is looked for only where the plasmon lies under 5 eV.", "At 633 nm, by axis, ε is −7.2 + 13i across c and 0.96 + 17i along c. Depending on the polarisation, it reflects 60% across c and 50% along c, a contrast of 10 points.", "Between 0.5 and 5 eV, a small sphere of it in water absorbs with its most prominent peak at 3.68 eV, where its cross-section for each volume is 45 μm² per μm³ and ε is 0.13 + 5.6i for the polarisation that absorbs most. The sphere's plasmon needs ε₁ near −3.5 and a small ε₂.", "From 0.48 eV to 0.54 eV the crystal is hyperbolic: ε₁ is negative for one polarisation and positive for another, and in both larger in size than ε₂. The loss matters least at 0.51 eV, where ε is −73 + 69i across c and 28 + 26i along c. Its lower end is set by the positive ε₁, and just beyond it ε is 27 + 27i along c. Its upper end is set by the negative ε₁, and just beyond it ε is −60 + 61i across c.", "The remaining notes are on the crystal's structure and ground state.", "Another structure of this formula, one from OQMD in space group P4_2/mnm, lies 22 meV per atom below the crystal."]}, "run_times": {"this_property": ["r²SCAN single point with independent-particle optics (7 atoms, 722 k-points, 361-point k-mesh for the optics, 115 bands, k·p interpolation between the k-points): 91 s on 4 vCPUs (Intel Xeon)."]}}